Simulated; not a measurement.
{"formula": "PbBi4S7", "space_group": "Cm", "property": "effective masses", "method": {"name": "r²SCAN+rVV10 without spin–orbit coupling or phonons, as the bare bands' conductivity masses, averaged over each edge's carriers at 300 K", "program": "The DFT code and BoltzTraP2 26.3.1"}, "notes": ["A carrier's mass is the harmonic mean over directions.", "The distance to the next band is the least at one k-point, among the states within 0.1 eV of the edge.", "Spin–orbit coupling on its heavy atoms can change the masses markedly.", "Coordinates of k are in the reciprocal axes of the conventional cell.", "The remaining notes are on the crystal's structure and ground state.", "The ground state's two gaps alone don't show whether spin–orbit coupling has inverted the bands.", "Without spin–orbit coupling, the gap in r²SCAN+rVV10 of a compound of Pb, Bi or Po can be far wider than the real one, as it is in PbTe and Bi₂Te₃.", "With spin–orbit coupling a gap in r²SCAN+rVV10 is usually too narrow, unless the bands are inverted, so it needn't be nearer the real one than the gap without."], "caution": "Some of these results are doubtful; see the notes after them.", "structure": {"cell": {"a": 13.306, "b": 4.003, "c": 12.08, "beta": 105.25}, "sites": [["Pb", "2a", 0, 0, 0], ["Bi", "2a", 0.222, 0, 0.7751], ["Bi", "2a", 0.3345, 0, 0.2129], ["Bi", "2a", 0.4632, 0, 0.6362], ["Bi", "2a", 0.6427, 0, 0.3686], ["S", "2a", 0.0735, 0, 0.5596], ["S", "2a", 0.2888, 0, 0.4284], ["S", "2a", 0.3529, 0, 0.9938], ["S", "2a", 0.6077, 0, 0.8425], ["S", "2a", 0.6843, 0, 0.1635], ["S", "2a", 0.8628, 0, 0.7359], ["S", "2a", 0.9948, 0, 0.2465]], "relaxed_in": "r²SCAN+rVV10", "starting_structure": "a calculated one from the Materials Project"}, "values": {"electron_mass_mₑ": 0.24, "electron_masses_by_direction_mₑ": {"along b": 0.14, "at 5° from a": 0.24, "at 5° from the normal to the ab plane": 1.4}, "electron_density_of_states_mass_mₑ": 0.32, "effective_density_of_conduction_states_at_300_K_per_cm3": 4.5e+18, "conduction_bottom_at": "zone-boundary point k = (1, 0, 0)", "distance_to_the_next_conduction_band_eV": 0.21, "hole_mass_mₑ": 0.9, "hole_masses_by_direction_mₑ": {"along b": 0.81, "along c": 0.94, "normal to the bc plane": 0.97}, "hole_density_of_states_mass_mₑ": 1.4, "effective_density_of_valence_states_at_300_K_per_cm3": 4e+19, "valence_top_at": "zone-boundary point k = (1, 0, 0)", "distance_to_the_next_valence_band_eV": 0.22}, "ground_state": {"method": "r²SCAN+rVV10", "program": "dft", "energy_above_hull_meV_per_atom": 8, "magnetic_order": "none"}, "notes_on_the_results": {"notes": ["Spin–orbit coupling may invert these bands, which would make these masses false.", "The remaining notes are on the crystal's structure and ground state.", "Learned potentials relaxed some other structures of this formula and put them higher, and DFT didn't calculate them, so one may still be lower."], "on_the_method": {"known_error": "Spin–orbit coupling takes much of this crystal's gap, so these masses can be far off, which our tests don't cover."}}, "run_times": {"this_property": ["r²SCAN+rVV10 single point with band energies, 6 runs (12 atoms, 36 k-points): from 8 s (bands at 50 k-points) to 39 s (bands at 320 k-points) on 16 vCPUs (Intel Xeon), summing to 2.7 min.", "BoltzTraP2, band interpolation and Boltzmann transport (12 atoms, 5 bands, 803 irreducible k-points): 23 s on 4 vCPUs (AMD EPYC).", "Together these used 45 vCPU-minutes."]}}